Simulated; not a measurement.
{"formula": "Ni7AlAs2", "space_group": "I4/mmm", "property": "plasma frequency and Fermi velocity", "method": {"name": "r²SCAN", "program": "The DFT code and BoltzTraP2 26.3.1", "known_error": "In our tests on 28 metals, its plasma frequencies missed the measured ones by 13% in the median and were mostly too high, most of all in the magnets Fe and FeSn, at 1.7 and 2.6 times the measured."}, "notes": ["BoltzTraP2 interpolated the bands from 456 irreducible k-points. The sums over the Fermi surface are at 300 K, without spin–orbit coupling. The plasma frequency is Drude's, unscreened. All electrons are taken to have one mean free path λ, which isn't calculated. Correlations that make electrons heavier are left out."], "structure": {"cell": {"a": 3.622, "c": 18.718}, "sites": [["Ni", "2a", 0, 0, 0], ["Ni", "4d", 0, 0.5, 0.25], ["Ni", "8g", 0, 0.5, 0.0917], ["Al", "2b", 0, 0, 0.5], ["As", "4e", 0, 0, 0.1696]], "relaxed_in": "r²SCAN", "starting_structure": "a calculated one from the Alexandria database"}, "values": {"plasma_frequency_eV": 4.39, "rms_fermi_velocity_1e5_m_per_s": 5.3, "resistivity_times_mean_free_path_1e-16_ohm_m2": 14.3, "lowest_plasma_frequency_eV": 4.13, "highest_plasma_frequency_eV": 4.86, "resistivity_times_mean_free_path_along_best_axis_1e-16_ohm_m2": 12.6, "resistivity_times_mean_free_path_along_worst_axis_1e-16_ohm_m2": 15.4}, "ground_state": {"method": "r²SCAN", "program": "dft", "energy_above_hull_meV_per_atom": 24, "magnetic_order": "none"}, "notes_on_the_results": {"notes": ["The plasma frequency is 4.13 eV in the ab plane and 4.86 along c, with a root mean square of 4.39. On their own k-mesh, these sums have 0.32 states per eV and atom at the Fermi level.", "The resistivity times λ is 15.4 × 10⁻¹⁶ Ω m² in the ab plane and 12.6 along c, with a harmonic mean of 14.3."]}, "run_times": {"this_property": ["r²SCAN single point with band energies (10 atoms, 512 k-points, bands at 72 k-points): 17 s on 4 vCPUs (AMD EPYC).", "r²SCAN single point with band energies, 4 runs (10 atoms, 512 k-points): from 10 s (bands at 180 k-points) to 20 s (bands at 320 k-points) on 16 vCPUs (AMD EPYC), summing to 60 s.", "BoltzTraP2, band interpolation and Boltzmann transport, 3 runs (10 atoms): from 5 s (9 bands, 72 irreducible k-points) to 7 s (10 bands, 456 irreducible k-points) on 4 vCPUs (AMD EPYC), summing to 18 s.", "Together these used 18 vCPU-minutes."]}}